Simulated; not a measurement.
{"formula": "CaMg3SiN4", "space_group": "I4_1/a", "property": "electronic permittivity and Born charges", "method": {"name": "HSE06 perturbation theory, with the ions held, on the structure from r²SCAN", "program": "dft", "known_error": "In our tests of HSE06 on 19 crystals without moments, the electronic permittivity was typically 2% from the measured one, and at worst 35% too low."}, "notes": ["The indices and the reflectance, at normal incidence, hold well below the gap and above the vibrations, and the polarisability is by Clausius and Mossotti's relation. A single permittivity is a mean over directions, and the single index and the reflectance follow from the mean electronic permittivity. The principal indices are listed lowest first, and the birefringence is their spread.", "Tensors have x along a and y in the plane of a and b, and a Born tensor is that of the atom at its site's listed position, with a row for each direction of the field. An element's sites are numbered in the structure's order.", "The structure's stability wasn't tested in HSE06.", "The remaining notes are on the crystal's structure and ground state.", "The gap in r²SCAN is typically 20 to 30% too narrow, by our tests."], "caution": "Some of these results are doubtful; see the notes after them.", "structure": {"origin_choice": 2, "cell": {"a": 11.376, "c": 13.413}, "sites": [["Ca", "16f", 0.2255, 0.0148, 0.4037], ["Mg", "16f", 0.0067, 0.3841, 0.3221], ["Mg", "16f", 0.0155, 0.0886, 0.0605], ["Mg", "16f", 0.0294, 0.094, 0.5612], ["Si", "16f", 0.0399, 0.0693, 0.8032], ["N", "16f", 0.0398, 0.3992, 0.9137], ["N", "16f", 0.0539, 0.4289, 0.699], ["N", "16f", 0.0877, 0.4226, 0.1843], ["N", "16f", 0.0992, 0.42, 0.4537]], "relaxed_in": "r²SCAN", "starting_structure": "a measured one from the Crystallography Open Database"}, "values": {"electronic_permittivity": 4.43, "refractive_index": 2.1, "principal_refractive_indices": [2.065, 2.124, 2.124], "birefringence": 0.059, "reflectance_below_the_gap": 0.127, "electronic_polarisability_Å3_per_formula_unit": 13.8, "electronic_permittivity_tensor": [[4.51, 0, 0], [0, 4.51, 0], [0, 0, 4.27]], "born_charges_e": [{"site": "Ca", "mean": 2.44, "tensor": [[2.52, -0.06, -0.14], [-0.02, 2.59, 0], [-0.11, 0.04, 2.21]]}, {"site": "Mg1", "mean": 1.8, "tensor": [[1.74, -0.08, 0.08], [-0.13, 1.96, -0.22], [0.02, -0.28, 1.71]]}, {"site": "Mg2", "mean": 1.77, "tensor": [[1.67, 0.11, -0.09], [0.08, 1.79, -0.17], [-0.04, -0.23, 1.85]]}, {"site": "Mg3", "mean": 1.87, "tensor": [[1.87, -0.13, 0.09], [-0.06, 1.92, -0.09], [-0.04, -0.07, 1.84]]}, {"site": "Si", "mean": 2.78, "tensor": [[2.81, 0.06, 0.01], [-0.11, 2.7, 0.15], [0.05, 0.08, 2.83]]}, {"site": "N1", "mean": -2.66, "tensor": [[-2.63, 0.02, -0.39], [0.14, -2.49, 0.21], [-0.34, 0.14, -2.87]]}, {"site": "N2", "mean": -2.68, "tensor": [[-2.78, 0.08, 0.47], [0.11, -2.34, -0.01], [0.52, 0.06, -2.92]]}, {"site": "N3", "mean": -2.64, "tensor": [[-2.39, 0.35, 0.05], [0.47, -3.19, 0.03], [0.14, 0, -2.33]]}, {"site": "N4", "mean": -2.69, "tensor": [[-2.63, 0.61, 0.01], [0.49, -3.12, -0.02], [0, -0.08, -2.34]]}]}, "ground_state": {"method": "r²SCAN", "program": "dft", "energy_above_hull_meV_per_atom": 0, "magnetic_order": "none"}, "notes_on_the_results": {"notes": ["Those differ slightly, which adds to the error of any difference between the runs, and can by itself fail a check.", "The field's k-mesh was a little too coarse. So HSE06's response is corrected by two thirds of the change that r²SCAN shows from that mesh to a converged one, since HSE06's electronic permittivity changed by about that share in our tests. Uncorrected, the mean electronic permittivity is 4.37."]}, "run_times": {"this_property": ["HSE06 single point (72 atoms, 4 k-points): 35 s on 16 vCPUs (AMD EPYC).", "HSE06 DFPT permittivity and Born charges with their ground state (72 atoms, 4 k-points): 28 min on 32 vCPUs (Intel Xeon).", "r²SCAN DFPT permittivity and Born charges with their ground state (72 atoms, 4 k-points): 7.3 min on 16 vCPUs (Intel Xeon).", "r²SCAN DFPT permittivity and Born charges with their ground state (72 atoms, 16 k-points, further k-points of its own for the field's response): 48 s on 16 vCPUs (AMD EPYC).", "Together these used 17 vCPU-hours."]}}